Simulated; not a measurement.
{"formula": "Nb3WMo6", "space_group": "P2_1/m", "property": "Bader charges", "method": {"name": "r²SCAN, with Bader's analysis of the density", "program": "our DFT code", "known_error": "In our tests on over 100 crystals, our DFT code's and VASP's mean charges of an element differed by 0.01 e in the median, and by about 0.3 e at most, in perchlorates, where our DFT code's match a calculation with all the electrons."}, "notes": ["Sites are numbered by element in the order of the structure's list, and are given only where an element's atoms differ by 0.05 e or more.", "A Bader charge is not an oxidation state: in a salt it's usually smaller, and in an alloy it also counts how the atoms share the space.", "Our own script averages the atoms' charges, and gives any maximum of the density on a bond between two like atoms of a non-metal or metalloid to those atoms.", "Electrons between the atoms, as in an electride, count as an atom's unless the density has a maximum there.", "The values leave out spin–orbit coupling."], "values": {"mean_charges_e": {"Nb": 0.62, "W": -0.16, "Mo": -0.28}, "charges_of_unlike_sites_e": {"Mo1": -0.35, "Mo2": -0.26, "Mo3": -0.28, "Mo4": -0.03, "Mo5": -0.26, "Mo6": -0.52}, "mean_basin_volumes_Å3": {"Nb": 14.7, "W": 17.1, "Mo": 16.9}}, "structure": {"cell": {"a": 7.826, "b": 4.515, "c": 9.575, "beta": 105.7}, "sites": [["Nb", "2e", 0.0508, 0.25, 0.4001], ["Nb", "2e", 0.2514, 0.25, 0.9981], ["Nb", "2e", 0.8484, 0.25, 0.8005], ["W", "2e", 0.4505, 0.25, 0.5989], ["Mo", "2e", 0.1546, 0.25, 0.6985], ["Mo", "2e", 0.3555, 0.25, 0.3022], ["Mo", "2e", 0.5468, 0.25, 0.8987], ["Mo", "2e", 0.6488, 0.25, 0.2025], ["Mo", "2e", 0.7454, 0.25, 0.4988], ["Mo", "2e", 0.9475, 0.25, 0.1017]], "relaxed_in": "r²SCAN", "starting_structure": "a calculated one from the Alexandria database"}, "ground_state": {"method": "r²SCAN", "program": "our DFT code", "energy_above_hull_meV_per_atom": 11, "magnetic_order": "none"}, "run_times": {"this_property": ["Our DFT code, r²SCAN single point with Bader charges (20 atoms, 280 k-points): 41 s on 16 vCPUs (AMD EPYC)."]}}